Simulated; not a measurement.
{"formula": "Zr5CrSb2", "space_group": "I4/mcm", "property": "electric field gradients and quadrupole couplings", "method": {"name": "r²SCAN", "program": "dft", "known_error": "In our tests on 74 crystals, none a known magnet or with a U, 83 quadrupole couplings lay typically 10% from the measured ones, but small ones can be far off, and in four salts with nearly degenerate d orbitals Fe's Mössbauer splittings were mostly 1.6 to 3 times too large."}, "notes": ["The gradients are for atoms at rest. Vzz is the tensor's principal value of largest size. A coupling is the size of eQVzz/h, for the isotope's tabulated quadrupole moment Q (Stone, IAEA, INDC(NDS)-0833, 2021). A site's number counts its element's sites in the structure's order.", "Spin–orbit coupling is left out, which can move the gradients at and beside Sb. In our tests it moved some heavy elements' by next to nothing, and Bi's in Bi₂Se₃ by over half.", "The gradients are those of the magnetic state, whose order, uneven filling of the orbitals or slight distortion can give a site a gradient or an asymmetry that the structure's symmetry forbids. Where it makes a site's atoms differ, the largest is given. An NQR line leaves out the hyperfine field of that order, which would split it.", "The remaining notes are on the crystal's structure and ground state.", "r²SCAN puts the magnetic metals Cr, Fe and Co too low in energy beside many of their compounds, so one that has been made can seem unstable, most of all where that element is among its competing phases.", "r²SCAN can give a metal moments that are too large, or that the real one lacks, and can choose the wrong order."], "caution": "Some of these results are doubtful; see the notes after them.", "structure": {"cell": {"a": 11.163, "c": 5.559}, "sites": [["Zr", "4b", 0, 0.5, 0.25], ["Zr", "16k", 0.0762, 0.2099, 0], ["Cr", "4a", 0, 0, 0.25], ["Sb", "8h", 0.1622, 0.6622, 0]], "relaxed_in": "r²SCAN", "starting_structure": "a calculated one from the Materials Project"}, "values": {"sites": {"Zr1": {"Vzz_1e21_V_per_m2": 5.29, "asymmetry": 0.0, "isotope": "91Zr", "quadrupole_coupling_size_MHz": 22.5, "highest_NQR_line_MHz": 6.75}, "Zr2": {"Vzz_1e21_V_per_m2": 4.06, "asymmetry": 0.74, "isotope": "91Zr", "quadrupole_coupling_size_MHz": 17.3, "highest_NQR_line_MHz": 4.77}, "Cr": {"Vzz_1e21_V_per_m2": -0.62, "asymmetry": 0.0, "isotope": "53Cr", "quadrupole_coupling_size_MHz": 2.24, "highest_NQR_line_MHz": 1.12}, "Sb": {"Vzz_1e21_V_per_m2": -12.7, "asymmetry": 0.97, "Vzz_axis": "at right angles to c", "isotope": "121Sb", "quadrupole_coupling_size_MHz": 166, "highest_NQR_line_MHz": 44.2}}}, "ground_state": {"method": "r²SCAN", "program": "dft", "energy_above_hull_meV_per_atom": 33, "magnetic_order": "antiferromagnetic"}, "notes_on_the_results": {"notes": ["By Löwdin's projections, Sb's p orbital along the axis of Vzz holds 1.29 electrons, and the two across it 1.24 each on average. These counts move charge from anions to cations, so they compare only between sites with like neighbours, and to about 0.03 electron. In our tests an imbalance of under 0.2 electron followed the gradient poorly.", "At Zr1, Zr2 and Cr, a coarser mesh of k-points may change the gradient by up to a quarter, or by 0.04 × 10²¹ V/m² where it is small.", "Where the asymmetry is near 1, Vzz's sign and axis say little."]}, "run_times": {"this_property": ["r²SCAN single point with electric field gradients, 2 runs (16 atoms, spin-polarised): 64 s (320 k-points) and 89 s (648 k-points) on 16 vCPUs (AMD EPYC).", "r²SCAN single point (16 atoms, 320 k-points, spin-polarised): 1.7 min on 16 vCPUs (Intel Xeon).", "Together these used 68 vCPU-minutes."]}}